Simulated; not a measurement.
{"formula": "AuF3", "space_group": "R-3c", "property": "electric field gradients and quadrupole couplings", "method": {"name": "r²SCAN", "program": "dft", "known_error": "These runs use the DFT code's usual PAW data, as the ground state did."}, "notes": ["The gradients are for atoms at rest. Vzz is the tensor's principal value of largest size. A coupling is the size of eQVzz/h, for the isotope's tabulated quadrupole moment Q (Stone, IAEA, INDC(NDS)-0833, 2021).", "Spin–orbit coupling is left out, which can move the gradients at and beside Au. In our tests it moved some heavy elements' by next to nothing, and Bi's in Bi₂Se₃ by over half.", "The gradients are those of the magnetic state, whose order, uneven filling of the orbitals or slight distortion can give a site a gradient or an asymmetry that the structure's symmetry forbids. Where it makes a site's atoms differ, the largest is given. An NQR line leaves out the hyperfine field of that order, which would split it.", "The remaining notes are on the crystal's structure and ground state.", "r²SCAN can choose the wrong magnetic order, or give one to a crystal that really has none."], "caution": "The crystal's structure or ground state is in some doubt; see the notes after the results.", "structure": {"cell": {"a": 5.75, "c": 14.425}, "sites": [["Au", "6b", 0, 0, 0], ["F", "18e", 0.4402, 0, 0.25]], "relaxed_in": "r²SCAN", "starting_structure": "a calculated one from the Alexandria database"}, "values": {"sites": {"Au": {"Vzz_1e21_V_per_m2": -0.87, "asymmetry": 0.0, "Vzz_axis": "along c", "isotope": "197Au", "quadrupole_coupling_size_MHz": 11.5, "highest_NQR_line_MHz": 5.77}, "F": {"Vzz_1e21_V_per_m2": 27.7, "asymmetry": 0.05}}}, "ground_state": {"method": "r²SCAN", "program": "dft", "energy_above_hull_meV_per_atom": 115, "magnetic_order": "antiferromagnetic"}, "notes_on_the_results": {"notes": ["By Löwdin's projections in the DFT code, Au's d orbitals hold 8.81 electrons, and dxy + dx²−y² − (dxz + dyz)/2 − dz² is 0.00, with z along the axis of Vzz. These counts move charge from anions to cations, so they compare only between sites with like neighbours, and to about 0.03 electron. A positive imbalance makes Vzz more positive, but uneven p orbitals, which aren't counted, often outweigh it.", "The gradient at Au is less sure than the known error says. Those of linear gold(I) were 11 to 38% too small, and those of square-planar gold(III) up to 1.9 mm/s off, most of all where the measured one is near zero.", "The remaining notes are on the crystal's structure and ground state.", "The crystal lies 115 meV per atom above another structure of this formula, one from the Materials Project in space group P6_122.", "Without a U, the gap in r²SCAN of a compound with moments on an open d shell can be several times too narrow."]}, "run_times": {"this_property": ["r²SCAN single point with electric field gradients (8 atoms, 7×7×7 k-mesh, spin-polarised): 49 s on 4 vCPUs (Intel Xeon).", "r²SCAN single point (8 atoms, 7×7×7 k-mesh, spin-polarised): 27 s on 4 vCPUs (AMD EPYC).", "Together these used 5.1 vCPU-minutes."]}}